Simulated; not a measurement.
{"formula": "Cd3ZnS4", "space_group": "P-43m", "property": "point defect", "of": {"defect": "Pr on Cd's site"}, "method": {"name": "HSE06 supercell at one k-point, with the atoms held where r²SCAN left them after a search in PBEsol, and corrected for its size, with the 4f electrons of Pr held in the core, as many as Pr³⁺ has", "program": "VASP 6.6.1, with our DFT code for the band gap and the permittivities, and pydefect 0.10.1 for the correction", "known_error": "This sort of defect wasn't checked systematically, but donors' levels deeper than 0.1 eV were 0.3 eV from measured ones on average, and anion vacancies' 0.5 eV; any level at which the 4f shell of Pr gains or loses an electron is missing, and so is any charge that needs one."}, "notes": ["Charges from +1 to −1 were calculated, in a supercell of 48 atoms whose images lie 10.0 Å apart. There, at one mean-value k-point, away from Γ, VASP relaxed ten defect structures with PBEsol, and then, with r²SCAN, the best at each charge that the defect held. A relaxation stops, often at its first step in the second functional, once it is predicted to gain under 4 meV more in the first or 8 meV in the second, and that gain is counted. One that runs out of steps may have up to 50 meV left. The size correction (after Kumagai and Oba) uses a static permittivity of 9.1.", "The 4f electrons of Pr are held in the core, so any band edge, level or trapping that they would bring is left out.", "Only the nearest neighbours are listed, so longer bonds may be left out.", "A shallow level's depth isn't the hybrid's own, since the model takes its mass and permittivity from the study in r²SCAN.", "The remaining notes are on the crystal's structure and ground state.", "The gap in r²SCAN is typically 20 to 30% too narrow, by our tests."], "structure": {"cell": {"a": 5.753}, "sites": [["Cd", "3c", 0, 0.5, 0.5], ["Zn", "1a", 0, 0, 0], ["S", "4e", 0.2365, 0.2365, 0.2365]], "relaxed_in": "r²SCAN", "starting_structure": "a calculated one from the Materials Project"}, "values": {"host_band_gap_eV": 2.33, "stable_charges": [1, 0], "transition_levels": [{"charges": "+1/0", "above_valence_band_eV": 2.3, "below_conduction_band_eV": 0.03, "kind": "shallow donor"}]}, "ground_state": {"method": "r²SCAN", "program": "our DFT code", "energy_above_hull_meV_per_atom": 13, "magnetic_order": "none"}, "notes_on_the_results": {"notes": ["VASP then ran HSE06 on two of the defect's structures and on the perfect cell, with the atoms held. Those are the states that were stable in r²SCAN or might become so, and the hybrid hasn't tested any other charge. The valence-band top is the perfect cell's highest level, moved by r²SCAN's step from its k-point to the true top, and the gap of 2.3 eV is HSE06's by our DFT code.", "As the Fermi level rises through the gap, the defect's charge goes from +1 to 0. (+1/0) is shallow: no deeper state of its electron was found, and a hydrogen-like model with a calculated band mass of 0.17 free-electron masses binds it by roughly 0.029 eV. No negative state was found to be stable in the gap.", "Counting from the valence-band top, the study from r²SCAN's energies, in the same gap, has (+1/0) shallow, about 0.029 eV from the conduction-band bottom by a hydrogen-like model.", "At a charge of +1, it has 4 S at 2.71 Å, where Cd had 4 S at 2.54 Å."]}, "run_times": {"this_property": ["Our DFT code, r²SCAN single point (8 atoms, 54 k-points): 11 s on 4 vCPUs (Intel Xeon).", "Our DFT code, HSE06 single point (8 atoms, 54 k-points): 15 s on 16 vCPUs (AMD EPYC).", "Our DFT code, r²SCAN single point with band energies (8 atoms, 5×5×5 k-mesh, bands at 4 k-points): 6 s on 4 vCPUs (AMD EPYC).", "Our DFT code, r²SCAN DFPT Γ-point phonons, permittivity and Born charges with their ground state (8 atoms, 5×5×5 k-mesh, further k-points of its own for the field's response): 21 s on 16 vCPUs (AMD EPYC).", "pydefect, finite-size charge corrections, 11 runs: 2 to 3 s each on 4 vCPUs, summing to 23 s.", "Its runs, timed or not, include those on the perfect crystal, and the semilocal search for the defect's structures."]}}